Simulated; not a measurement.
{"formula": "LaTa7O19", "space_group": "P-6c2", "property": "Seebeck coefficient against doping and temperature", "of": {"carriers": "electrons"}, "method": {"name": "Boltzmann equation at a constant relaxation time, on r²SCAN's bands with spin–orbit coupling", "program": "The DFT code and BoltzTraP2 26.3.1", "known_error": "In our only tests with gaps over 1 eV in r²SCAN, on three oxides and TiCoSb, whose gaps reach 2.2 eV, it fell short of all 14 measured coefficients, typically by a third."}, "notes": ["BoltzTraP2 interpolated the bands from 56 k-points that symmetry leaves distinct, and misses further points near the edges by about 3 meV.", "Each mass is that of one parabolic band with as many electrons and the same conductivity or Seebeck coefficient.", "The values without an axis are for grains of all orientations side by side.", "While one sign of carrier conducts, the coefficient depends on how the relaxation time changes with energy, and not on its length. The second set of values has scattering in proportion to the density of states, which in doped crystals missed measurements by more, nearly always falling short, and sometimes had the wrong sign.", "The highest power factor is sought among the dopings of 10¹⁷ to 10²¹ per cm³ that give the coefficient the carriers' own sign, and leave the Fermi level within 0.5 eV of the gap.", "Doping only moves the Fermi level in the static crystal's bands, which is crude at 10²¹ per cm³. Phonon drag and polarons are left out, and whether the crystal can be so doped or so heated isn't calculated.", "The remaining notes are on the crystal's structure and ground state.", "In a wide-gap oxide of Ti, V, Nb, Ta, Mo or W, the gap in r²SCAN is typically 0 to 15% below the measured edge of absorption, by our tests.", "With spin–orbit coupling a gap in r²SCAN is usually too narrow, so it needn't be nearer the real one than the gap without."], "caution": "The crystal's structure or ground state is in some doubt; see the notes after the results.", "values": {"net_doping_per_cm3": [1e+18, 1e+19, 1e+20, 1e+21], "seebeck_coefficient_microvolt_per_K": {"300 K": [-597, -400, -211, -53], "600 K": [-682, -484, -288, -108], "900 K": [-731, -532, -335, -147]}, "seebeck_coefficient_with_scattering_by_density_of_states_microvolt_per_K": {"300 K": [-516, -321, -143, -2], "600 K": [-620, -422, -228, -57], "900 K": [-678, -479, -283, -102]}, "seebeck_coefficient_by_axis_microvolt_per_K": {"a": {"300 K": [-610, -414, -229, -87], "600 K": [-711, -513, -317, -132], "900 K": [-752, -553, -356, -161]}, "c": {"300 K": [-591, -394, -203, -29], "600 K": [-666, -468, -271, -88], "900 K": [-716, -518, -321, -135]}}, "conductivity_over_relaxation_time_1e18_per_ohm_m_s": {"300 K": [0.015, 0.15, 1.4, 8.9], "600 K": [0.01, 0.1, 0.97, 7.0], "900 K": [0.0072, 0.072, 0.7, 5.6]}, "conductivity_over_relaxation_time_by_axis_1e18_per_ohm_m_s": {"a": {"300 K": [0.0068, 0.068, 0.65, 5.6], "600 K": [0.0055, 0.055, 0.54, 4.6], "900 K": [0.0044, 0.044, 0.43, 3.8]}, "c": {"300 K": [0.032, 0.32, 3.0, 16], "600 K": [0.019, 0.19, 1.8, 12], "900 K": [0.013, 0.13, 1.2, 9.2]}}, "fermi_level_above_the_conduction_band_bottom_eV": {"300 K": [-0.11, -0.05, 0.01, 0.12], "600 K": [-0.3, -0.18, -0.05, 0.1], "900 K": [-0.5, -0.33, -0.15, 0.06]}, "conductivity_mass_in_electron_masses": {"300 K": [1.8, 1.9, 2.0, 3.2], "600 K": [2.8, 2.8, 2.9, 4.0], "900 K": [3.9, 3.9, 4.0, 5.0]}, "seebeck_mass_in_electron_masses": {"300 K": [2.2, 2.2, 2.3, 1.8], "600 K": [2.2, 2.2, 2.1, 2.0], "900 K": [2.1, 2.1, 2.1, 2.0]}, "highest_power_factor_over_relaxation_time_1e10_W_per_m_K2_s": {"300 K": 6.9, "600 K": 11, "900 K": 13}, "doping_at_that_power_factor_per_cm3": {"300 K": 2e+20, "600 K": 4e+20, "900 K": 6e+20}, "seebeck_coefficient_at_that_power_factor_microvolt_per_K": {"300 K": -164, "600 K": -184, "900 K": -186}, "gap_of_these_bands_eV": 3.57}, "structure": {"cell": {"a": 6.243, "c": 20.029}, "sites": [["La", "2a", 0, 0, 0], ["Ta", "2c", "1/3", "2/3", 0], ["Ta", "12l", 0.0265, 0.3351, 0.1563], ["O", "4g", 0, 0, 0.1327], ["O", "4h", "1/3", "2/3", 0.1681], ["O", "6k", 0.0425, 0.2905, 0.25], ["O", "12l", 0.0977, 0.3888, 0.0575], ["O", "12l", 0.4206, 0.0877, 0.6538]], "relaxed_in": "r²SCAN", "starting_structure": "a calculated one from the Materials Project"}, "ground_state": {"method": "r²SCAN", "program": "dft", "energy_above_hull_meV_per_atom": 0, "magnetic_order": "none"}, "notes_on_the_results": {"notes": ["The bands have a gap of 3.57 eV, against a gap of 3.68 eV without spin–orbit coupling. r²SCAN puts empty f bands too low and filled ones too high, so these results would be unreliable if the narrow f bands of La lay near a band edge, which this calculation doesn't tell.", "Within 0.3 eV of their bottom, the conduction bands have minima at K (2 valleys, in one spin–orbit branch), at L (3 valleys, 0.16 eV higher) and at K (2 valleys, in one spin–orbit branch, 0.18 eV higher). Valleys with a barrier of under 15 meV between them count as one. Where the coupling parts the spins, a valley that is named for a point may lie beside it.", "The remaining notes are on the crystal's structure and ground state.", "The ground state's band edges weren't searched for again with spin–orbit coupling, so its gap with that may be too wide."]}, "run_times": {"this_property": ["r²SCAN+SOC single point with band energies, 3 runs (54 atoms, 32 k-points): from 87 s (bands at 14 k-points) to 2.7 min (bands at 60 k-points) on 16 vCPUs (AMD EPYC), summing to 6.0 min.", "BoltzTraP2, band interpolation and Boltzmann transport (54 atoms, 84 bands, 56 irreducible k-points): 14 s on 4 vCPUs (Intel Xeon).", "BoltzTraP2, band interpolation and search for valleys (54 atoms, 84 bands, 56 irreducible k-points): 4 s on 4 vCPUs (Intel Xeon).", "Together these used 97 vCPU-minutes."]}}